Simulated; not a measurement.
{"formula": "Sc2Cu5Zn12", "space_group": "R-3m", "property": "plasma frequency and Fermi velocity", "method": {"name": "r²SCAN", "program": "The DFT code and BoltzTraP2 26.3.1", "known_error": "In our tests on 28 metals, its plasma frequencies missed the measured ones by 13% in the median and were mostly too high, most of all in the magnets Fe and FeSn, at 1.7 and 2.6 times the measured."}, "notes": ["BoltzTraP2 interpolated the bands from 1794 irreducible k-points. The sums over the Fermi surface are at 300 K, without spin–orbit coupling. The plasma frequency is Drude's, unscreened. All electrons are taken to have one mean free path λ, which isn't calculated. Correlations that make electrons heavier are left out."], "structure": {"cell": {"a": 8.597, "c": 12.652}, "sites": [["Sc", "6c", 0, 0, 0.3318], ["Cu", "6c", 0, 0, 0.1009], ["Cu", "9d", 0.5, 0, 0.5], ["Zn", "18f", 0.2949, 0, 0], ["Zn", "18h", 0.1665, 0.8335, 0.1822]], "relaxed_in": "r²SCAN", "starting_structure": "a calculated one from the Alexandria database"}, "values": {"plasma_frequency_eV": 4.45, "rms_fermi_velocity_1e5_m_per_s": 5.52, "resistivity_times_mean_free_path_1e-16_ohm_m2": 14.8, "lowest_plasma_frequency_eV": 4.15, "highest_plasma_frequency_eV": 4.98, "resistivity_times_mean_free_path_along_best_axis_1e-16_ohm_m2": 11.8, "resistivity_times_mean_free_path_along_worst_axis_1e-16_ohm_m2": 17.1}, "ground_state": {"method": "r²SCAN", "program": "dft", "energy_above_hull_meV_per_atom": 3, "magnetic_order": "none"}, "notes_on_the_results": {"notes": ["The plasma frequency is 4.15 eV in the ab plane and 4.98 along c, with a root mean square of 4.45. On their own k-mesh, these sums have 0.35 states per eV and atom at the Fermi level.", "The resistivity times λ is 17.1 × 10⁻¹⁶ Ω m² in the ab plane and 11.8 along c, with a harmonic mean of 14.8."]}, "run_times": {"this_property": ["r²SCAN single point with band energies, 10 runs (19 atoms, 175 k-points): from 14 s (bands at 44 k-points) to 2.2 min (bands at 897 k-points) on 16 vCPUs (AMD EPYC), summing to 9.5 min.", "BoltzTraP2, band interpolation and Boltzmann transport, 5 runs (19 atoms): from 5 s (6 bands, 44 irreducible k-points) to 24 s (8 bands, 1,794 irreducible k-points) on 4 vCPUs (AMD EPYC), summing to 47 s.", "Together these used 2.6 vCPU-hours."]}}